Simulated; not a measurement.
{"film": "RuAl", "face": "RuAl(100)", "precursor": "Ru(acac)3", "co_reactants": ["AlH3(N(CH3)3)"], "abbreviations": {"Hacac": "acetylacetone (enol), C5H8O2", "acac": "acetylacetonate, C5H7O2"}, "about": "A calculated cycle of thermal atomic layer deposition (ALD), in growth on one face of the film itself, so it says nothing of nucleation on another material. Its values are calculated, and use a measurement only where they say so. The precursor and the process may never have been tried, and volatility wasn't calculated. * marks an adsorbed species, (g) a gas and (s) a solid. Formulas show which atoms are joined, and no multiple bonds.", "caveat": "In rev-vdW-DF2's tests of this slab with Cl, CO and an adatom, a finer k-mesh than the energies' moved an energy of adsorption by up to 0.02 eV (0.9%), a wider cell (where the site was the same) by 0.02 eV (0.9%), and more held layers by 0.02 eV (1.2%), where the percentages are of those energies' mean size.", "series": ["Thermal ALD on RuAl(100) with AlH3(N(CH3)3), in which the metal's precursor changes", "Thermal ALD on RuAl(100) from Ru(acac)3, in which the co-reactant changes", "Thermal ALD from Ru(acac)3 and AlH3(N(CH3)3), in which the film or its face changes"], "conditions": "Ru(acac)3 at 10 Pa for 2 s, then AlH3(N(CH3)3) at 100 Pa for 10 s, each followed by 5 s in vacuum.", "method": {"slab": "The slab was cut from the crystal at rev-vdW-DF2's lattice (a = 2.993 Å), and is 8.8 Å thick, with its lowest 57% of atoms held and Al outermost. In rev-vdW-DF2 it had the lowest surface energy of 8 endings of 5 low-index faces that aren't polar, each in its smallest cell, at chemical potentials midway between those of the film's equilibria with its two neighbouring solids.", "dft": "Plane-wave PAW DFT in our DFT code. Each adsorbed fragment and each step was calculated alone on a slab about 11 to 14 Å wide. Learned potentials proposed poses and paths, and rev-vdW-DF2 gave the structures and the adsorbates' harmonic vibrations. r²SCAN+rVV10, optB88-vdW and RPBE are single points on those. optB88-vdW is close kin to rev-vdW-DF2, so their agreement shows little. RPBE has no dispersion, and can leave a molecule unbound on those structures, which acts as a false barrier to its landing, so its kinetics means little for bulky precursors.", "network": "The steps were listed by rule: the loss of each ligand, the scissions of small fragments, chosen transfers of H and of ligands, and the ways to volatile products. A step outside that list may be faster. A metal complex or silane that any of our cycles doses is taken only in the pose in which it lands, even where a step makes it on the face. Some have a form that is lower by 0.2 to about 2 eV, so such a step can be far too slow. A larger ligand breaks down only by the one or two routes that a rough search with the learned potential PET-MAD found easiest, and takes H in one order. That choice matters: for one Ru precursor, adding other cycles' carbon fragments cut the growth 7 to 600 times, and the precursor's own deposition thousands of times. The co-reactant by itself runs on all this cycle's steps, which depend on the precursor's ligands, so its own deposit, and whether growth counts as self-limited, can differ greatly between cycles on one face.", "rates": "Harmonic transition-state theory, on the adsorbates' own modes less a saddle's lowest, with those under 50 cm⁻¹ raised to that, and ideal gases with their full entropy. There's no tunnelling, and equivalent paths count once. Diffusion and a molecule's landing in its adsorbed state are assumed to have no barrier. An atom joins or leaves a solid, with no barrier, as a bare adatom. On a flat face a lone one usually lies well above the solid, so the last ligand may leave more easily at a real step or island. A metal atom can also do so with one of the face's O, as at a kink, and in a further run with one halogen. Either can give etching, which may or may not be real. Where DFT's layers of a compound film's own elements, or of Al or Zn, gather into islands, atoms also pass straight between those and the solids, which can speed etching as well as growth, though a step's values are a lone adatom's. Other atoms first have to leave theirs.", "simulation": "Our own mean-field rate equations, with 15 sites a nm² and nothing fitted to measurements, ran from the clean face for up to 100 cycles. Residues can go on building up for thousands, so even a growth that isn't marked as still changing may later fall, or stop. By-products never return, one with a metal, Si or B but no C or H leaves no faster than its vapour pressure in that functional allows (where it isn't also a reactant, and the calculated solids and 100 Pa of O2 can make it up; RPBE's is often many powers of ten above the others', and can give false etching), and the face keeps its structure. In a cycle, residues stay on top and block the face, and a solid that their chemical potentials favour is only noted. The precursor was also run by itself, on the steps that all its cycles on this face share, and once more with its metal's carbides, nitrides, oxides and phosphides free to grow and one atomic layer of the film within reach. Any carbon of its own can also become graphite, with no barrier, in a third such run, and in no other. In those three its own O, and its N except on a nitride, are crowded as its other fragments are. No other solid has a surface of its own, so the model can miss the growth of an oxide that ends a real window. The cycles ended sooner only where they repeated exactly, or were very slow to integrate. Any others are marked as still changing if their deposit varied by over 5% plus 0.005 atoms a nm² in the last 30, unless they swing. A swing's mean can depend on the time steps. The metal and each calculated compound of the film's two elements can grow, with no barrier to nucleation or to mixing, though a bare metal atom reaches a compound only through its pure solid, and one atomic layer of the earlier film can react in each cycle, or in the whole of a reactant's run by itself. Many windows rest on that depth. Bare foreign adatoms that are under 1e-20 a site name no solid, unless the face also holds islands of them, or bare carbon chains.", "crowding": "A fragment's binding weakens as in DFT's layers of it, or of one with the same two or more atoms other than H, and steeply beyond the densest, which a small cell can make too sharp for a large ligand. Any other, and NH3, is raised by the layer's spreading pressure times its van der Waals footprint, and if it's volatile by at most its binding. Any attraction in DFT's layers is left out, unless single atoms gather into islands. A gas with a calculated vapour pressure counts as volatile above 1e-4 Pa, a sharp switch that can itself start or stop the growth. Only this cycle's own layers lend their curves, so another cycle on this face may crowd the same fragment differently. A molecule that may lie on top of the layer takes almost no room, so one that evaporates slowly can pile up past a layer. A metal complex's saddle is raised as its reactants are, and any other by the mean of its two sides. There are no hydrogen bonds between unlike species, so NH3 and H2O are hindered too much. In 5678 of our rev-vdW-DF2 calculations of a fragment or a saddle in a layer of another, made after this rule was chosen, the mean rise was 0.52 eV, and 0.80 eV by this rule, whose mean error was 0.50 eV (77% of the rises' mean size). 40% of those layers were of O, CO, Cl or F, and 75% on pure metals. A full layer can jam, since a step's products need their whole size in it, which can give a false lack of growth. Growth can be very sensitive to those sizes: making one residue 7% smaller cut one cycle's a hundredfold, and giving fragments that differ only in H their own sizes, in place of one, moved some onsets by over 200 K, in several functionals alike. The model also assumes that H crowds only H, that bare metal atoms crowd only each other, that a co-reactant's own O, N, halogen, Si, B, Al or Zn species crowd only each other (but for O beside a halide or oxide precursor), and that all the rest crowd each other. In DFT's layers those groups do crowd each other. The assumption stands in for a real layer's defects and for reactions on top of it, so the groups' amounts can add up to more than a real face holds. One further run has a single group. Where a layer was calculated in two cells, and its lone fragment binds more strongly in the wider one than in the narrower, that gain is left out, as is any smaller repulsion. Once off its Al, the alane's amine is crowded with the precursor's residues, on its own layer's curve, but is raised by at most its binding."}, "checks_against_measurements": ["This model missed our pass mark against published processes (70% of each outcome right, and temperatures within 50 K, better than guessing their median and 75% in order). So did an earlier version, whose cases guided its changes. It ran at its own doses, on flat faces, and is fitted to no case, but wasn't built blind to any. Growth counted, self-limited or not, at any temperature that the paper tried, unless one foreign solid stayed favoured. The figures are rev-vdW-DF2's. Its new cases are too few for a pass. Of 6 processes that grew the metal, it grew it in 3, but all of those are just old cases with one more dose. In 6 that grew an oxide or a nitride, it grew no metal, but nothing else either. For 7 precursors, its temperatures of decomposition were a mean 219 K from the published ones (42% of the absolute temperature; +162 K with its sign), or 120 K (23%; +40 K) if their carbon can become graphite, against 85 K for guessing their median. Many of the published ones are only upper bounds, and one is disputed. On the old cases, which are no test of the changes, it grew the metal in 19 of the 24 that did (RPBE in 4, and rev-vdW-DF2 in 2 if every adsorbate crowds every other), and wrongly in 3 of the 11 that didn't. It was off by 78 K (16%; +58 K) in 18 lowest reported temperatures of growth, against 47 K for guessing, and by 267 K (50%; +255 K) in 8 of decomposition, or 126 K (24%; +37 K) with graphite, against 86 K. Temperatures outside 50 to 650 °C count as those ends, and without graphite 9 of the 15 precursors didn't decompose below 650 °C. Most of the processes that grew the metal burn the ligands of Ru, Rh or Ir, and none confirms the model's growth from a chloride, or of a silicide or an aluminide.", "Against the tabulated enthalpies of 26 whole reactions of 12 precursors (halides, carbonyls and RuO₄), for each molecule of precursor, the mean absolute error was 1.57 eV (47% of the mean size) in rev-vdW-DF2, 1.59 (47%) in r²SCAN+rVV10, 1.94 (57%) in optB88-vdW and 1.76 (52%) in RPBE. Every one was too far uphill in every method, so the methods' spread doesn't show this error. VASP repeated three of them in all but RPBE, and was a further 0.05 to 0.36 eV uphill (2% to 13% of the error). In rev-vdW-DF2, 93 differences between them of over 0.3 eV (5.1 on average) were 15% off, and 95% had the right sign. So rev-vdW-DF2 missed our pass mark (0.5 eV and 15%). For 3 that burn two precursors' ligands, the mean absolute error was 5.53 eV (8.9% of the mean size) in rev-vdW-DF2, 4.46 (7.1%) in r²SCAN+rVV10, 5.67 (9.1%) in optB88-vdW and 4.88 (7.8%) in RPBE. So rev-vdW-DF2 missed our pass mark (the same).", "Against 15 barriers of small molecules on Ru, Rh, Ir and NiAl, derived from measurements (three are those of functionals that match molecular beams, one of them RPBE), the mean absolute error was 0.41 eV (46% of the mean size) in rev-vdW-DF2, 0.50 (55%) in r²SCAN+rVV10, 0.35 (39%) in optB88-vdW and 0.16 (18%) in RPBE. On average rev-vdW-DF2 put the 7 from the gas 0.56 eV (77%) too low, the 5 splittings on the surface 0.29 eV (31%) too low and the 3 recombinations 0.28 eV (22%) too high. In rev-vdW-DF2, 29 differences between them of over 0.2 eV (0.87 on average) were 58% off, and 86% had the right sign. So rev-vdW-DF2 missed our pass mark (0.2 eV and 25%, with differences under 50% off and 85% right in sign). RPBE met it. Trends between faces are barely tested. No measured case had a halogen, a precursor or a large ligand, or was on Mo or a silicide.", "Against 9 binding energies of H, O and small molecules on Ru, Rh and Ir, derived from measurements, the mean absolute error was 0.33 eV (29% of the mean size) in rev-vdW-DF2, 0.49 (43%) in r²SCAN+rVV10, 0.33 (29%) in optB88-vdW and 0.29 (25%) in RPBE. In rev-vdW-DF2, all of them were too strong. RPBE's error is mostly that of NH₃ and two alkanes, which it binds too weakly or not at all. In rev-vdW-DF2, 7 differences between them of over 0.2 eV (0.61 on average) were 25% off, and 100% had the right sign. So rev-vdW-DF2 missed our pass mark (0.2 eV and 25%, with differences under 50% off and 85% right in sign). Trends between faces are barely tested. No measured case had a halogen, a precursor or a large ligand, or was on Mo or a compound."], "this_network": {"fragments": 100, "steps": {"with a saddle": 145, "with no saddle on their lowest proposed path": 4, "with an estimated top": 5}, "layers": 20}, "how_steps_are_given": "Each functional's list is the reaction energy and the barrier (electronic, in eV), and log10 of the rate constant per second at 200, 300 and 400 °C. All are for the bare face, and count from reactants that lie apart, so crowding changes them. A rate is the constant times each reactant's coverage, and a landing's is for one site at its dose's pressure. The bonds and the prefactor are rev-vdW-DF2's, and the prefactor goes with the electronic barrier at 300 °C. The lists of fastest steps rank only scissions, chosen transfers and desorption, and not additions or most other reverse steps, which may be faster.", "cycle": {"simulation": "rev-vdW-DF2's at 125 °C", "outcome": "self-limited growth, off the film's composition, with solid Al2O3 favoured", "its mean cycle's balance for each Ru atom, to two figures, without traces but with side reactions, which an endless supply of gas can make huge": "Ru(acac)3(g) + 8 AlH3(N(CH3)3)(g) → Ru(s) + 2 AlH2(acac)(g) + 6 AlH3(g) + Hacac(g) + 8 N(CH3)3(g) + 0.5 H2(g)", "doubt": "For its gases to leave at 125 °C, the model's crowding has to weaken their binding: AlH2(acac)'s by at least 1.2 eV. On a real face they may stay, or react in another way.", "route": "One closed route along that cycle's net flows, for one unit of Ru. Others run beside it, so its net reaction needn't be the balance.", "net": {"reaction": "Ru(acac)3(g) + 2 AlH3(N(CH3)3)(g) → Ru(s) + 2 AlH2(acac)(g) + Hacac(g) + 2 N(CH3)3(g) + 1/2 H2(g)", "electronic energy, and free energy at 200, 300 and 400 °C with each gas at 1 bar, in eV": {"rev-vdW-DF2": [-3.26, -5.26, -5.65, -6.04], "r²SCAN+rVV10": [-2.98, -4.98, -5.37, -5.76], "optB88-vdW": [-2.96, -4.96, -5.35, -5.74], "RPBE": [-3.9, -5.9, -6.29, -6.68]}, "agreement": "The functionals agree on the sign at 300 °C, where they differ by up to 0.94 eV, or 17% of its mean size.", "by_other_methods": {"about": "Enthalpy at 298 K, partly from measurement. The gases and the solid's free atoms are in each method, in Gaussians, with rev-vdW-DF2's vibrations. The atoms condense by their elements' measured enthalpies of sublimation (CRC Handbook, 2000), and a compound forms from its elements in rev-vdW-DF2. It has no spin–orbit coupling, whose lowering of a heavy atom would put deposition further downhill. No rate or simulation uses it. Against the tabulated enthalpies of 12 reductions of gaseous halides and oxides by H₂, the mean absolute error was 0.46 eV (20% of the mean size) in ωB97M-V, 0.55 (23%) in ωB97M(2) and 0.35 (15%) in CCSD(T). So ωB97M-V missed our pass mark (0.5 eV and 15%). On the 26 reactions by which the slabs' methods were checked, the mean absolute error was 0.72 eV (21% of the mean size) in ωB97M-V, 0.85 (25%) in ωB97M(2) and 0.32 (9.4%) in CCSD(T). On the 3 that burn ligands, the mean absolute error was 1.68 eV (2.7% of the mean size) in ωB97M-V, 1.68 (2.7%) in ωB97M(2) and 0.32 (2.1%) in CCSD(T) (on the 1 that gave a value). No scored case had Rh or Ir.", "enthalpy_at_25_°C_eV": {"ωB97M-V": -3.61, "ωB97M(2)": -3.09}}}, "doses": [{"dose": "Ru(acac)3", "sum": "Ru(acac)3(g) + 2 AlH3* → Ru(s) + 2 AlH2(acac)(g) + Hacac(g) + 1/2 H2(g)", "steps": [{"step": "Ru(acac)3(g) → Ru(acac)3*", "rev-vdW-DF2": [0.0, 3.6, 3.6, 3.5], "r²SCAN+rVV10": [-3.42, 0.0, 3.6, 3.6, 3.5], "optB88-vdW": [-3.85, 0.0, 3.6, 3.6, 3.5], "RPBE": [-0.87, 0.0, 3.6, 2.3, 1.3]}, {"step": "AlH3* → AlH2* + H*", "times": "2", "rev-vdW-DF2": [0.36, 0.83, 4.9, 6.3, 7.3], "r²SCAN+rVV10": [0.65, 1.09, 2.2, 4.1, 5.5], "optB88-vdW": [0.33, 0.84, 4.8, 6.3, 7.3], "RPBE": [0.28, 0.8, 5.2, 6.6, 7.6], "bonds_at_the_saddle": "Al–H 3.27 Å", "log10_prefactor": 13.6}, {"step": "Ru(acac)3* + H* → Ru(acac)2* + Hacac*", "note": "Its top isn't a converged saddle, but is held where a learned potential's was.", "rev-vdW-DF2": [10.4, 10.7, 10.9], "r²SCAN+rVV10": [-4.24, 0.0, 12.7, 12.6, 12.6], "optB88-vdW": [-4.16, 0.27, 9.3, 9.8, 10.2], "RPBE": [-3.81, 0.23, 9.8, 10.2, 10.5], "log10_prefactor": 12.2}, {"step": "Ru(acac)2* → Ru(acac)* + acac*", "rev-vdW-DF2": [0.44, 0.88, 4.1, 5.7, 6.9], "r²SCAN+rVV10": [0.81, 0.9, 3.8, 5.5, 6.7], "optB88-vdW": [0.41, 0.88, 4.1, 5.7, 6.9], "RPBE": [0.11, 0.66, 6.4, 7.7, 8.5], "bonds_at_the_saddle": "Ru–C 3.15 Å", "log10_prefactor": 13.4}, {"step": "Ru(acac)* → Ru* + acac*", "note": "Its lowest proposed path only rose, with no saddle, so the barrier is a lower bound for that path.", "rev-vdW-DF2": [8.6, 9.3, 9.8], "r²SCAN+rVV10": [0.61, 0.61, 5.8, 6.9, 7.8], "optB88-vdW": [0.27, 0.27, 9.4, 10.0, 10.4], "RPBE": [0.25, 0.25, 9.6, 10.2, 10.5], "log10_prefactor": 12.3}, {"step": "Hacac* → Hacac(g)", "rev-vdW-DF2": [2.61, 2.61, -7.7, -3.0, 0.3], "r²SCAN+rVV10": [2.64, 2.64, -8.0, -3.2, 0.1], "optB88-vdW": [2.78, 2.78, -9.5, -4.4, -0.9], "RPBE": [1.34, 1.34, 5.9, 8.3, 9.9], "log10_prefactor": 20.0}, {"step": "AlH2* + acac* → AlH2(acac)*", "times": "2", "rev-vdW-DF2": [-1.06, 0.5, 8.6, 9.6, 10.4], "r²SCAN+rVV10": [-1.45, 0.32, 10.5, 11.2, 11.7], "optB88-vdW": [-1.04, 0.47, 8.9, 9.9, 10.6], "RPBE": [-0.77, 0.34, 10.4, 11.1, 11.6], "bonds_at_the_saddle": "Al–C 2.96 Å", "log10_prefactor": 14.1}, {"step": "AlH2(acac)* → AlH2(acac)(g)", "times": "2", "rev-vdW-DF2": [2.93, 2.93, -10.4, -5.0, -1.2], "r²SCAN+rVV10": [3.06, 3.06, -11.8, -6.1, -2.2], "optB88-vdW": [3.0, 3.0, -11.2, -5.6, -1.7], "RPBE": [1.44, 1.44, 5.5, 8.1, 10.0], "log10_prefactor": 20.8}, {"step": "2 H* → H2*", "times": "1/2", "rev-vdW-DF2": [0.34, 1.19, 0.7, 2.8, 4.3], "r²SCAN+rVV10": [0.15, 1.0, 2.8, 4.5, 5.8], "optB88-vdW": [0.44, 1.35, -1.0, 1.4, 3.2], "RPBE": [0.33, 1.31, -0.6, 1.8, 3.5], "bonds_at_the_saddle": "H–H 1.11 Å", "log10_prefactor": 13.3}, {"step": "H2* → H2(g)", "times": "1/2", "rev-vdW-DF2": [0.05, 0.05, 11.7, 11.7, 11.6], "r²SCAN+rVV10": [0.04, 0.04, 11.8, 11.7, 11.6], "optB88-vdW": [0.06, 0.06, 11.6, 11.6, 11.5], "RPBE": [-0.01, 0.0, 12.3, 12.1, 12.0], "log10_prefactor": 12.1}, {"step": "Ru* → Ru(s)", "reaction_energy_eV": {"rev-vdW-DF2": -1.54, "r²SCAN+rVV10": -1.83, "optB88-vdW": -1.37, "RPBE": -1.11}}]}, {"dose": "AlH3(N(CH3)3)", "sum": "2 AlH3(N(CH3)3)(g) → 2 AlH3* + 2 N(CH3)3(g)", "steps": [{"step": "AlH3(N(CH3)3)(g) → AlH3(N(CH3)3)*", "times": "2", "rev-vdW-DF2": [-2.11, 0.0, 4.9, 4.9, 4.9], "r²SCAN+rVV10": [-2.33, 0.0, 4.9, 4.9, 4.9], "optB88-vdW": [-2.07, 0.0, 4.9, 4.9, 4.9], "RPBE": [-1.28, 0.0, 4.9, 4.9, 4.9]}, {"step": "AlH3(N(CH3)3)* → AlH3* + N(CH3)3*", "times": "2", "rev-vdW-DF2": [0.11, 0.75, 6.8, 8.1, 9.0], "r²SCAN+rVV10": [0.89, 5.4, 6.9, 8.0], "optB88-vdW": [0.09, 0.74, 6.9, 8.2, 9.0], "RPBE": [0.61, 8.3, 9.3, 10.0], "bonds_at_the_saddle": "Al–N 4.18 Å", "log10_prefactor": 14.7}, {"step": "N(CH3)3* → N(CH3)3(g)", "times": "2", "rev-vdW-DF2": [0.99, 0.99, 7.2, 8.8, 9.9], "r²SCAN+rVV10": [1.07, 1.07, 6.4, 8.1, 9.3], "optB88-vdW": [1.05, 1.05, 6.6, 8.3, 9.5], "RPBE": [13.0, 13.1, 13.1], "log10_prefactor": 17.5}]}]}, "competing_reactions": {"fastest_steps_of_each_reactant_and_ligand": {"Ru(acac)3*": [{"step": "Ru(acac)3* + H* → Ru(acac)2* + Hacac*", "values": "as above"}, {"step": "Ru(acac)3* → Ru(acac)2* + acac*", "note": "Its top isn't a converged saddle, but is held where a learned potential's was.", "rev-vdW-DF2": [7.8, 8.8, 9.4], "r²SCAN+rVV10": [-4.04, 0.48, 8.4, 9.3, 9.9], "optB88-vdW": [-4.34, 0.52, 7.9, 8.9, 9.6], "RPBE": [-3.95, 0.76, 5.4, 6.8, 7.7], "log10_prefactor": 13.5}, {"step": "Ru(acac)3* → Ru(CH3C(O)CC(CH3)O)(acac)2* + H*", "rev-vdW-DF2": [-7.6, -4.4, -2.1], "r²SCAN+rVV10": [-2.31, 2.32, -11.2, -7.4, -4.6], "optB88-vdW": [-2.63, 2.04, -8.2, -4.9, -2.5], "RPBE": [-1.74, 3.02, -18.7, -13.5, -9.9], "bonds_at_the_saddle": "C–H 1.47 Å", "log10_prefactor": 13.1}, {"step": "Ru(acac)3* → Ru(acac)3(g)", "rev-vdW-DF2": [-15.2, -8.7, -4.2], "r²SCAN+rVV10": [3.42, 3.42, -14.5, -8.2, -3.8], "optB88-vdW": [3.85, 3.85, -19.1, -12.0, -7.0], "RPBE": [0.87, 0.87, 12.7, 13.1, 13.1], "log10_prefactor": 21.9}], "AlH3(N(CH3)3)*": [{"step": "AlH3(N(CH3)3)* → AlH3* + N(CH3)3*", "values": "as above"}, {"step": "AlH3(N(CH3)3)* → AlH2(N(CH3)3)* + H*", "rev-vdW-DF2": [0.66, 0.88, 4.6, 6.1, 7.2], "r²SCAN+rVV10": [0.79, 1.01, 3.2, 5.0, 6.2], "optB88-vdW": [0.63, 0.86, 4.7, 6.3, 7.3], "RPBE": [0.59, 0.84, 5.0, 6.5, 7.5], "bonds_at_the_saddle": "Al–H 3.76 Å", "log10_prefactor": 13.9}, {"step": "AlH3(N(CH3)3)* → AlH3(N(CH3)3)(g)", "rev-vdW-DF2": [2.11, 2.11, -3.4, 0.4, 3.0], "r²SCAN+rVV10": [2.33, 2.33, -5.8, -1.6, 1.3], "optB88-vdW": [2.07, 2.07, -3.0, 0.7, 3.2], "RPBE": [1.28, 1.28, 5.4, 7.7, 9.2], "log10_prefactor": 18.9}], "acac*": [{"step": "acac* → CH3C(CH)O* + CH3CO*", "rev-vdW-DF2": [0.44, 0.46, 8.3, 9.1, 9.7], "r²SCAN+rVV10": [0.48, 0.48, 8.4, 9.2, 9.8], "optB88-vdW": [0.36, 0.41, 8.8, 9.6, 10.1], "RPBE": [0.0, 0.36, 9.4, 10.0, 10.5], "bonds_at_the_saddle": "C–C 2.15 Å", "log10_prefactor": 13.2}, {"step": "acac* → CH3CCHC(CH3)O* + O*", "rev-vdW-DF2": [-0.13, 0.65, 6.7, 7.9, 8.7], "r²SCAN+rVV10": [0.04, 0.67, 6.5, 7.7, 8.6], "optB88-vdW": [-0.24, 0.58, 7.5, 8.5, 9.3], "RPBE": [-0.19, 0.64, 6.8, 8.0, 8.8], "bonds_at_the_saddle": "C–O 1.93 Å", "log10_prefactor": 13.7}, {"step": "acac* → CH3C(O)CC(CH3)O* + H*", "rev-vdW-DF2": [-0.01, 0.95, 5.5, 7.1, 8.2], "r²SCAN+rVV10": [0.02, 0.82, 6.9, 8.2, 9.2], "optB88-vdW": [-0.07, 1.06, 4.3, 6.1, 7.4], "RPBE": [-0.3, 0.83, 6.8, 8.2, 9.1], "bonds_at_the_saddle": "C–H 1.41 Å", "log10_prefactor": 15.4}], "N(CH3)3*": [{"step": "N(CH3)3* → N(CH3)3(g)", "values": "as above"}, {"step": "N(CH3)3* → CH3N(CH2)CH3* + H*", "rev-vdW-DF2": [-0.06, 1.38, -0.6, 1.7, 3.3], "r²SCAN+rVV10": [1.44, -1.1, 1.3, 3.0], "optB88-vdW": [-0.16, 1.45, -1.3, 1.1, 2.8], "RPBE": [-0.04, 1.52, -2.0, 0.5, 2.3], "bonds_at_the_saddle": "C–H 1.48 Å", "log10_prefactor": 13.9}]}, "the_precursor_alone": {"about": "One dose and purge of the precursor on the clean face at 400 °C, in rev-vdW-DF2's simulation.", "gases_given_off_less_taken_up_per_nm2": {"CH3CCH(g)": 4.9, "Ru(acac)3(g)": -3.5, "CH3CHCHC(CH3)O(g)": 3.2, "C2H2(g)": 3.1, "CH3CHO(g)": 2.5, "CH2CCHCCH(g)": 1.2, "CO(g)": 0.73}, "left_on_each_nm2": {"O*": 14}, "one_of_its_routes": "Ru(acac)3(g) → Ru(s) + 9/4 CH3CHCHC(CH3)O(g) + 3/4 CH2CCHCCH(g) + 15/4 O*", "steps": [{"step": "Ru(acac)3(g) → Ru(acac)3*", "values": "as above"}, {"step": "Ru(acac)3* → Ru(acac)2* + acac*", "values": "as above"}, {"step": "Ru(acac)2* → Ru(acac)* + acac*", "values": "as above"}, {"step": "Ru(acac)* → Ru* + acac*", "values": "as above"}, {"step": "acac* → CH3CCHC(CH3)O* + O*", "times": "3", "values": "as above"}, {"step": "CH3CCHC(CH3)O* → CH3CCHCCH3* + O*", "times": "3/4", "rev-vdW-DF2": [-0.39, 0.55, 7.7, 8.6, 9.3], "r²SCAN+rVV10": [-0.28, 0.55, 7.6, 8.6, 9.3], "optB88-vdW": [-0.52, 0.43, 8.9, 9.7, 10.2], "RPBE": [-0.37, 0.61, 7.0, 8.1, 8.9], "bonds_at_the_saddle": "C–O 2.10 Å", "log10_prefactor": 13.5}, {"step": "CH3CCHCCH3* → CH3CCHCCH2* + H*", "times": "3/4", "rev-vdW-DF2": [0.37, 1.24, 0.5, 2.5, 4.0], "r²SCAN+rVV10": [0.51, 1.39, -1.1, 1.2, 2.9], "optB88-vdW": [0.26, 1.24, 0.5, 2.6, 4.0], "RPBE": [0.18, 1.27, 0.2, 2.3, 3.8], "bonds_at_the_saddle": "C–H 1.81 Å", "log10_prefactor": 13.4}, {"step": "CH3CCHCCH2* → CH2CCHCCH2* + H*", "times": "3/4", "rev-vdW-DF2": [0.61, 1.36, -0.8, 1.4, 3.0], "r²SCAN+rVV10": [0.82, 1.55, -2.8, -0.3, 1.6], "optB88-vdW": [0.56, 1.38, -1.0, 1.3, 2.9], "RPBE": [0.72, 1.59, -3.2, -0.6, 1.3], "bonds_at_the_saddle": "C–H 1.79 Å", "log10_prefactor": 13.4}, {"step": "CH2CCHCCH2* → CH2CCHCCH* + H*", "times": "3/4", "rev-vdW-DF2": [0.21, 0.95, 3.6, 5.1, 6.1], "r²SCAN+rVV10": [0.09, 0.82, 5.0, 6.2, 7.1], "optB88-vdW": [0.42, 1.16, 1.4, 3.3, 4.6], "RPBE": [0.59, 1.4, -1.2, 1.1, 2.8], "bonds_at_the_saddle": "C–H 1.77 Å", "log10_prefactor": 13.4}, {"step": "CH3CCHC(CH3)O* + H* → CH3CHCHC(CH3)O*", "times": "9/4", "rev-vdW-DF2": [-0.92, 0.45, 8.6, 9.5, 10.1], "r²SCAN+rVV10": [-1.19, 0.26, 10.6, 11.1, 11.5], "optB88-vdW": [-0.85, 0.48, 8.2, 9.2, 9.8], "RPBE": [-0.91, 0.32, 10.0, 10.6, 11.0], "bonds_at_the_saddle": "C–H 1.83 Å", "log10_prefactor": 13.4}, {"step": "CH3CHCHC(CH3)O* → CH3CHCHC(CH3)O(g)", "times": "9/4", "rev-vdW-DF2": [2.71, 2.71, -9.4, -4.5, -1.0], "r²SCAN+rVV10": [2.69, 2.69, -9.2, -4.3, -0.9], "optB88-vdW": [2.83, 2.83, -10.6, -5.5, -1.9], "RPBE": [1.6, 1.6, 2.4, 5.3, 7.3], "log10_prefactor": 19.4}, {"step": "CH2CCHCCH* → CH2CCHCCH(g)", "times": "3/4", "rev-vdW-DF2": [3.07, 3.07, -12.3, -6.6, -2.7], "r²SCAN+rVV10": [3.26, 3.26, -14.3, -8.3, -4.1], "optB88-vdW": [2.9, 2.9, -10.5, -5.1, -1.4], "RPBE": [1.78, 1.78, 1.5, 4.7, 7.0], "log10_prefactor": 20.4}, {"step": "Ru* → Ru(s)", "values": "as above"}]}, "by_thermodynamics": {"about": "Each reactant's most favourable overall reaction by itself or with the film, whatever its rate, among the calculated solids and this network's gases, by rev-vdW-DF2's free energy at 300 °C.", "Ru(acac)3": {"reaction": "4 RuAl(s) + Ru(acac)3(g) → 2 Al2O3(s) + 5 Ru(s) + 39/4 C(s) + 21/4 CH4(g)", "electronic energy, and free energy at 200, 300 and 400 °C with each gas at 1 bar, in eV": {"rev-vdW-DF2": [-19.97, -21.89, -22.2, -22.49], "r²SCAN+rVV10": [-20.81, -22.72, -23.04, -23.33], "optB88-vdW": [-20.87, -22.78, -23.1, -23.39], "RPBE": [-15.9, -17.81, -18.13, -18.42]}, "agreement": "The functionals agree on the sign at 300 °C, where they differ by up to 4.97 eV, or 23% of its mean size."}, "AlH3(N(CH3)3)": {"reaction": "AlH3(N(CH3)3)(g) → AlN(s) + 3 CH4(g)", "electronic energy, and free energy at 200, 300 and 400 °C with each gas at 1 bar, in eV": {"rev-vdW-DF2": [-4.87, -5.97, -6.21, -6.44], "r²SCAN+rVV10": [-5.29, -6.39, -6.63, -6.86], "optB88-vdW": [-4.94, -6.04, -6.27, -6.5], "RPBE": [-4.98, -6.09, -6.32, -6.55]}, "agreement": "The functionals agree on the sign at 300 °C, where they differ by up to 0.42 eV, or 7% of its mean size."}}, "decomposition_in_the_gas": {"method": "Single points in Gaussian bases in our DFT code, on PBE0-D3(BJ) structures, for the single steps that a search with the learned potential OrbMol-v2 found likeliest. Saddles have transition-state theory's rates, and bonds that break without one a ceiling, from rejoining at every collision. The rates are for 10 Pa of the vapour in 100 Pa of N2, and are forward ones alone, so less is lost where the products rejoin. Surfaces, chains and routes of several steps aren't counted, and can be far faster. Against 5 measured rates of silanes' and aluminium alkyls' eliminations at high pressure, the rates were off by a mean factor of 18.1 in ωB97M-V, 19.8 in PBE0-D3(BJ) and 86.0 in r²SCAN-D4. As free-energy barriers, in ωB97M-V, 8 differences between them of over 0.2 eV (0.68 on average) were 29% off, and 100% had the right sign. So ωB97M-V missed our pass mark (tenfold, with differences under 50% off and 85% right in sign). No transition metal's rate was checked, nor the slowing at low pressure. These rates aren't in the simulation.", "Ru(acac)3": {"fastest_at_400_°C": "Ru(acac)3 → Ru(CH3C(O)CHCO)(acac)2 + CH3", "log10 of a ceiling on the calculated channels' forward rate per second at 200, 300 and 400 °C": {"ωB97M-V": [-11.2, -6.0, -2.2], "PBE0-D3(BJ)": [-10.8, -5.5, -1.7], "r²SCAN-D4": [-7.6, -3.1, 0.1], "ωB97M(2)": [-9.3, -4.5, -1.1]}}, "AlH3(N(CH3)3)": {"fastest_at_400_°C": "AlH3(N(CH3)3) → AlH3 + N(CH3)3", "log10 of a ceiling on the calculated channels' forward rate per second at 200, 300 and 400 °C": {"ωB97M-V": [2.3, 4.2, 5.3], "PBE0-D3(BJ)": [2.3, 4.2, 5.3], "r²SCAN-D4": [2.0, 4.1, 5.2], "ωB97M(2)": [2.2, 4.2, 5.3], "CCSD(T)": [2.1, 4.1, 5.3]}}}}, "simulated_growth": {"about": "Simulated every 25 °C. Growth is the metal's atoms a nm² in the last cycle, and counts from 0.15. It's unlimited, as in chemical vapour deposition, if it's over 30 or if a dose of the precursor by itself still deposits over a quarter as much after 200 to 1,900 s of it, on the shared steps, which lack any traps or routes that this cycle's add. That deposit may then still be changing, by tenfold or more. What one reactant deposits otherwise is named at about that share, and etching is a net loss of the metal. Such rates assume an endless supply of gas. Self-limited growth needn't be saturated, since the cycle may clear the residues that stop a reactant by itself. A window is where growth is self-limited, the metal's share of the deposit is within 9 at.% of the film's, the precursor doesn't go on depositing with its residues, and no foreign solid is named. One is named only if it's favoured at the end of every dose (in unlimited growth, of the precursor's), among the elements and the incomplete set of compounds, nearly all binary, that were calculated. The face also has to hold over one atom a nm² of each of its foreign elements, even if only in whole ligands, so a solid may be favoured within a window too. Of several, the one that gains most for each of its atoms is named, though another may be more stable. Where the cycles swing, and no solid passes that test in all of them, one that passes it in over half of them is named. All four functionals put every checked deposition from a halide, a carbonyl or RuO4 too far uphill, by about half of its enthalpy's mean size, so a lack of growth, or etching, may be false even where they agree.", "doubt": "The precursor's carbon has no sink in the model's main runs, so any that stays shuts the face, and limits the growth by assumption. A lack of deposition by the precursor alone, or a window's upper end, is therefore no sign that it's stable. In the other limit, if its carbon can also become graphite with no barrier, which may be too easy, the precursor alone still stops up to 650 °C in rev-vdW-DF2. Other residues, or fragments that don't reach bare C, can still shut the face, so that is no sign of stability either. No calculated solid limits how fast AlH3 can leave, so that volatility is assumed. At 125 to 150 and 225 °C in rev-vdW-DF2 the cycles don't settle, but swing, and their mean is given. Such swings need the model's uniform layer, and may not be real. In rev-vdW-DF2 at 250 to 400 °C a dose converts or removes nearly all of the main solid in the one layer within reach, so with a deeper reach it might go on. Near or below the simulated amounts of O*, DFT's layers rebuild the face or react, so their saturation is unsure, and a real face may go on reacting.", "rev-vdW-DF2": {"°C": [100, 150, 200, 250, 300, 350, 400], "Al in a cycle": [0, 230, 2600, 21000, 120000], "Ru from the precursor alone, with no sink for its carbon": [0, 0.019, 0, 0.011, 0, 0, 0], "Ru from the precursor alone, if its residues can form solids, and its carbon graphite, with no barrier": [0, 0.019, 0, 0.021, 0, 0, 0], "atoms from AlH3(N(CH3)3) alone, in one dose after a long exposure of the clean face": [0.0068, 0.37, 230, 2600, 21000, 120000], "still_changing_in_the_last_cycle": "75 °C", "earlier_cycles_that_did_grow_where_the_last_doesn't,_if_ten_or_more": {"75 °C": 87}, "where_the_layer_swings_from_cycle_to_cycle_so_that_the_last_ones'_mean_is_given": "125 to 150 and 225 °C", "C left in broken ligands by its first dose": [9.8, 0], "at_75_°C_where_the_cycles_give_no_growth": {"left_on_each_nm2": {"AlH3*": 5.6, "O*": 3.9, "Ru(CH3C(O)CC(CH3)O)(acac)*": 1.1}, "most_limiting_step": "None was confirmed. Making Ru(acac)2* → Ru(acac)* + acac* ten times faster both ways raises the growth a few cycles later from 0.0051 to 0.092, the most of 15 tried that pile up no residue, but that gain fades. Over the last 20 of 200 more cycles the mean growth is 0.0075 with that haste, and 0.0032 without. No other step was followed so long."}}, "r²SCAN+rVV10": {"outcomes": {"50 °C": "no growth of RuAl, with solid Al2O3 favoured", "75 °C": "no growth of RuAl, with solid C favoured", "100 to 200 °C": "no growth of RuAl, with solid Al2O3 favoured", "250 °C": "growth, off the film's composition, with solid Al2O3 favoured; the co-reactant by itself, from the clean face, goes on depositing its own metal", "275 to 300 °C": "growth, off the film's composition, with solid Al2O3 favoured; a dose converts or removes nearly all of the main solid within reach, so the amounts may depend on that assumed depth; the co-reactant by itself, from the clean face, goes on depositing its own metal", "325 °C": "the cycles deposit an excess of the co-reactant's metal, off the film's composition, with solid Al2O3 favoured; the co-reactant by itself, from the clean face, goes on depositing its own metal", "350 °C": "the cycles deposit an excess of the co-reactant's metal, off the film's composition, with solid Al2O3 favoured; a dose converts or removes nearly all of the main solid within reach, so the amounts may depend on that assumed depth; the co-reactant by itself, from the clean face, goes on depositing its own metal", "375 to 650 °C": "the cycles deposit an excess of the co-reactant's metal, off the film's composition; a dose converts or removes nearly all of the main solid within reach, so the amounts may depend on that assumed depth; the co-reactant by itself, from the clean face, goes on depositing its own metal"}, "°C": [100, 150, 200, 250, 300, 350, 400], "Ru in a cycle": [0.015], "Al in a cycle": [0, 0.0082, 0.029, 1.2, 190, 1600], "Ru from the precursor alone, with no sink for its carbon": [0, 0, 0.011, 0.0061, 0, 0], "Ru from the precursor alone, if its residues can form solids, and its carbon graphite, with no barrier": [0, 0, 0.011, 0.019, 0.0059, 0, 0], "atoms from AlH3(N(CH3)3) alone, in one dose after a long exposure of the clean face": [0, 0, 0.026, 0.91, 18, 180, 1600], "still_changing_in_the_last_cycle": "125 to 150 and 225 °C", "earlier_cycles_that_did_grow_where_the_last_doesn't,_if_ten_or_more": {"150 °C": 47, "175 °C": 30, "200 °C": 36}, "at_200_°C_where_the_cycles_give_no_growth": {"left_on_each_nm2": {"O*": 21, "AlH3*": 5.4, "H*": 0.65, "CH3C(C)O*": 0.3}, "most_limiting_step": "Ru(acac)2* → Ru(acac)* + acac*, in the dose and purge of Ru(acac)3. Its barrier on the bare face is 0.90 eV. Made ten times faster both ways, it raises the growth a few cycles later from 0.044 to 1.1, the most of 18 tried that pile up no residue. Over the last 20 of 200 more cycles the mean growth is 2.7 with that haste, and 0.043 without."}}, "optB88-vdW": {"°C": [100, 150, 200, 250, 300, 350, 400], "Ru in a cycle": [5.1, 7.1], "Al in a cycle": [0, 6.3, 110, 1300, 11000, 66000], "Ru from the precursor alone, with no sink for its carbon": [0, 0.0053, 0.0088, 0, 0, 0, 0], "Ru from the precursor alone, if its residues can form solids, and its carbon graphite, with no barrier": [0, 0.0053, 0.0088, 0, 0, 0, 0], "atoms from AlH3(N(CH3)3) alone, in one dose after a long exposure of the clean face": [0.008, 0.15, 5.8, 110, 1300, 11000, 66000], "still_changing_in_the_last_cycle": "100 to 150 °C", "earlier_cycles_that_did_grow_where_the_last_doesn't,_if_ten_or_more": {"100 °C": 55}, "C left in broken ligands by its first dose": [5.3, 11, 0.0096, 0], "at_100_°C_where_the_cycles_give_no_growth": {"most_limiting_step": "Ru(acac)2* → Ru(acac)* + acac*, in the dose and purge of Ru(acac)3. Its barrier on the bare face is 0.88 eV. Made ten times faster both ways, it raises the growth a few cycles later from 0.041 to 0.13, the most of 13 tried that pile up no residue. Over the last 20 of 200 more cycles the mean growth is 0.03 with that haste, and 0.0084 without."}}, "RPBE": {"°C": [100, 150, 200, 250, 300, 350, 400], "Ru in a cycle": [0, 0, 0, 0, 0, 0], "Al in a cycle": [0.0066, 120, 1400, 10000, 51000], "Ru from the precursor alone, with no sink for its carbon": [0, 0, 0, 0, 0, 0, 0], "Ru from the precursor alone, if its residues can form solids, and its carbon graphite, with no barrier": [0, 0, 0, 0, 0, 0, 0], "atoms from AlH3(N(CH3)3) alone, in one dose after a long exposure of the clean face": [0, 0.15, 6.0, 120, 1400, 10000, 51000], "still_changing_in_the_last_cycle": "100 and 150 °C", "C left in broken ligands by its first dose": [0, 0], "at_150_°C_where_the_cycles_give_no_growth": {"left_on_each_nm2": {"AlH3*": 5.4, "H*": 5.1, "Al*": 3.0}, "most_limiting_step": "The face is still slowly filling with C and O, of which the doses remove less than they bring."}}}, "one_simulated_cycle": {"about": "The mean of the last 28 of the 100 cycles, which swing, of rev-vdW-DF2's simulation at 125 °C, on each nm². Only the largest amounts are given.", "doses": [{"dose": "Ru(acac)3", "gases_given_off_less_taken_up": {"AlH2(acac)(g)": 2.3, "Ru(acac)3(g)": -1.9, "Hacac(g)": 1.9, "H2(g)": 0.32}, "left_after_its_purge": {"H*": 16, "O*": 7.3, "CH3C(CH)O*": 3.6, "AlH3*": 1.6, "AlH2(acac)*": 1.5, "CH3C(C)O*": 0.077}, "change_in_solids": {"Ru(s)": 1.9}}, {"dose": "AlH3(N(CH3)3)", "gases_given_off_less_taken_up": {"N(CH3)3(g)": 15, "AlH3(N(CH3)3)(g)": -15, "AlH3(g)": 11, "AlH2(acac)(g)": 1.5, "H2(g)": 0.62, "H2O(g)": 0.0059}, "left_after_its_purge": {"H*": 15, "O*": 7.3, "AlH3*": 5.5, "CH3C(CH)O*": 3.6, "CH3C(C)O*": 0.077}, "change_in_solids": {}}]}, "simulated_window_up_to_400_°C": {"rev-vdW-DF2": "none", "r²SCAN+rVV10": "none", "optB88-vdW": "none", "RPBE": "none", "agreement": "No functional has one.", "rev-vdW-DF2, if every adsorbate crowds every other": "none", "self-limited growth, without the window's other conditions": {"rev-vdW-DF2": "100 to 150 °C", "r²SCAN+rVV10": "225 °C", "optB88-vdW": "125 to 150 °C", "RPBE": "none"}}}